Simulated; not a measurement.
{"formula": "BaAg2SnS4", "space_group": "I222", "property": "refractive index and optical absorption", "method": {"name": "r²SCAN by independent particles, moved to HSE06's gap, without excitons, local fields, phonons or spin–orbit coupling", "program": "dft", "known_error": "In our tests on 54 crystals with direct gaps over 1.2 eV, it missed the refractive index measured below the gap by 3% on average, while Abbe numbers were about a quarter too high, and absorption near the edge was often only half the measured."}, "notes": ["The onsets share the error of HSE06's gap. In our tests on 80 compounds of Cu or Ag, HSE06 missed the measured gap by 0.35 eV on average, and was usually too narrow.", "Coordinates of k are in the reciprocal axes of the conventional cell.", "The remaining notes are on the crystal's structure and ground state.", "r²SCAN puts Cu's and Ag's filled d levels too high, so such a compound's gap is typically 0.6 to 1.1 eV too narrow, and can close."], "caution": "Some of these results are doubtful; see the notes after them.", "structure": {"cell": {"a": 6.862, "b": 7.232, "c": 8.188}, "sites": [["Ag", "4i", 0, 0, 0.3141], ["Ba", "2b", 0.5, 0, 0], ["Sn", "2d", 0, 0.5, 0], ["S", "8k", 0.2029, 0.3087, 0.1699]], "relaxed_in": "r²SCAN", "starting_structure": "a measured one from the Crystallography Open Database"}, "values": {"refractive_index_at_long_wavelengths": 2.42, "electronic_permittivity": 5.84, "refractive_index_at_589_nm": 2.59, "refractive_index_at_589_nm_by_polarisation": {"along a": 2.65, "along b": 2.64, "along c": 2.48}, "birefringence_at_long_wavelengths": 0.14, "birefringence_at_589_nm": 0.174, "abbe_number": null, "onset_of_direct_absorption_at_1_per_μm_eV": 2.8, "onset_above_band_gap_eV": 1.4, "onset_of_direct_absorption_at_10_per_μm_eV": 3.24, "direct_absorption_at_589_nm_per_μm": 0.12, "efficiency_of_an_ideal_solar_cell_0.5_μm_thick_by_direct_absorption_percent": 5.3}, "measured": ["The measured optical gap is 1.77 eV, at room temperature, by diffuse reflectance, on a polycrystalline sample, taken here to be of the form with space group I222 (Chen et al., Dalton Transactions, 2018).", "A measured optical gap includes the effect of vibrations, which usually narrow it, by as much as 1 eV in the widest gaps. The exciton's binding lowers it too, and only some calculations include that. It can lie above a calculated one where the gap is indirect or forbidden, or where it is read from a Tauc plot, which depends on the kind of transition that is assumed."], "ground_state": {"method": "r²SCAN", "program": "dft", "energy_above_hull_meV_per_atom": 0, "magnetic_order": "none"}, "notes_on_the_results": {"notes": ["Every transition is moved up by 0.64 eV, which makes the least direct gap 1.94 eV, as in HSE06. The band gap in HSE06 is 1.39 eV, and without phonons nothing is absorbed between the two.", "The transition across r²SCAN's least direct gap, at the zone-boundary point k = (0, 0, 1), is weak: its Kane energy 2|p|²/m is 0.08 eV, as a mean over polarisations (0.00 along a, 0.00 along b and 0.25 along c). The first transition at that point whose mean Kane energy is 1 eV or more lies 1.36 eV higher.", "Direct absorption that is under 1 per μm, but can still matter in a thick piece, begins at the least direct gap of 1.94 eV.", "Some polarisation reaches 1 per μm at 2.64 eV, and at 2.89 eV all of them do, a spread of 0.25 eV. By axis, it is first reached at 2.64 eV along a, 2.89 eV along b and 2.88 eV along c.", "Up to 9 eV, the mean ε₂, smoothed, has peaks of 6.0 at 4.4 eV, 6.2 at 5.0 eV and 8.1 at 6.4 eV.", "Light of 589 nm lies above the direct gap, so the index there is the real part of a complex one, which we haven't tested and which can change fast with the wavelength. The mean index rises by 0.1681 from 656 to 486 nm, for an Abbe number of 9.5, which doesn't count, since the crystal absorbs at or near those wavelengths.", "Sunlight (AM1.5G) offers 33.2 mA/cm² above the band gap of 1.39 eV, of which a film 500 nm thick on a mirror, with no reflection at its front, absorbs 5.5. With only the radiative loss of a perfect absorber with that gap, a film's efficiency would be 5.3%. That counts only direct absorption. With so indirect a gap a real film also absorbs with a phonon's help, as silicon does, and could be far more efficient."]}, "run_times": {"this_property": ["HSE06 single point (8 atoms, 96 k-points): 6.6 min on 16 vCPUs (AMD EPYC).", "r²SCAN single point with independent-particle optics, 2 runs (8 atoms, 192 k-points): 12 s (1 k-point for the optics, 18 empty bands) and 3.5 min (43 empty bands) on 4 vCPUs (AMD EPYC).", "Together these used 2.0 vCPU-hours."]}}